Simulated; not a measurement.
{"formula": "AlP2O6F", "space_group": "C2/c", "property": "lattice thermal conductivity", "of": {"temperature_K": 300}, "method": {"name": "harmonic phonons by finite displacements in r²SCAN", "program": "Our DFT code for the forces and phonopy 4.13 for the interpolation, with our own scripts for the force constants and sums", "known_error": "In our tests of r²SCAN, 11 of 136 crystals with a measured structure had an imaginary mode, and in 7 crystals whose lowest mode was at 20i to 73i cm⁻¹, VASP's lay within 9 cm⁻¹ of it."}, "notes": ["The remaining notes are on the crystal's structure and ground state.", "The gap in r²SCAN is typically 20 to 30% too narrow, by our tests."], "values": {"conductivity_W_per_m_K": null}, "structure": {"cell": {"a": 10.874, "b": 11.795, "c": 4.139, "beta": 111.33}, "sites": [["Al", "4e", 0, 0.231, 0.25], ["P", "8f", 0.237, 0.4183, 0.5657], ["O", "8f", 0.1257, 0.1187, 0.366], ["O", "8f", 0.1282, 0.3412, 0.3722], ["O", "8f", 0.2168, 0.4562, 0.9073], ["F", "4e", 0, 0.7678, 0.25]], "relaxed_in": "r²SCAN", "starting_structure": "a calculated one from the Alexandria database"}, "ground_state": {"method": "r²SCAN", "program": "our DFT code", "energy_above_hull_meV_per_atom": 89, "magnetic_order": "none"}, "notes_on_the_results": {"notes": ["No conductivity was calculated, since the Boltzmann equation needs every phonon to be real.", "There are imaginary modes at 3 of the 6 wavevectors that were calculated. The lowest calculated mode is 302i cm⁻¹ at Γ. It has 65% of its kinetic energy on Al and 33% on F, and moves the atoms mostly along c. Al moves furthest. So the crystal would distort at 0 K."]}, "run_times": {"this_property": ["Our DFT code, r²SCAN single point, 33 runs (20 atoms, 48 k-points): 9 to 35 s each on 4 vCPUs, summing to 8.7 min.", "Our DFT code, r²SCAN single point, 106 runs (40 atoms, 24 k-points): 7 to 31 s each on 16 vCPUs, summing to 22 min.", "Our DFT code, r²SCAN DFPT permittivity and Born charges with their ground state (20 atoms, 36 k-points, further k-points of its own for the field's response): 9 s on 16 vCPUs (AMD EPYC).", "phonopy, phonon spectrum and thermal properties from given force constants (20 atoms): 5 s on 4 vCPUs (AMD EPYC).", "phonopy, phonon density of states from given force constants (20 atoms): 3 s on 4 vCPUs (AMD EPYC).", "Together these used 6.4 vCPU-hours."]}}